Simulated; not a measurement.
{"material": "amorphous SiO₂/largely crystalline HfO₂ with an oxide layer of 50% Ba and 50% Mg", "family": "dipole layers between amorphous silica and largely crystalline hafnia", "design": {"dopant": "Ba", "codopant": "Mg", "share": 50}, "added_cations_1e14_per_cm2": {"Ba": 3.63, "Mg": 3.63}, "method": "Learned potentials made this structure. NEP89 quenched the two films, and PET-MAD relaxed them, and then, with every mass set to 25 u, melted the middle of the stack at 5000 K, held it at 3200 K for 4.5 ps, cooled it to 1400 K in 9 ps and then to 100 K, and relaxed it. r²SCAN at 500 eV (PAW, Γ point, dipole correction) then relaxed it for up to 12 steps, towards 0.12 eV/Å. Atoms tagged 0 stayed where the potentials put them, and those tagged 2 moved as one body. The undoped stacks' and crystalline oxides' values were calculated beforehand in the DFT code, with the same PAW files. A threshold shift is the vacuum step of a blank, which is the same stack with a layer of HfO₂, less this stack's.", "check_against_measurements": "This method missed its check: for six elements, differences between mean shifts were 0.32 V off, where 0.25 was allowed and predicting no change gives 0.44. That supports a large change's direction, and not its size. The other quantities are unchecked. No measured shift was compared for Ba.", "limits": "There is no silicon channel, gate metal or fixed charge, and the layer was put at the interface by hand. The potentials have no explicit long-range electrostatics. PET-MAD's energies favour large dipoles more than r²SCAN's do, so it probably exaggerates differences between layers. The slab's free faces can set its gap. The melt's height is fixed by an assumed volume for each oxide, which the added thickness mostly repeats.", "note": "This is one small glass. Its step scatters from glass to glass by 0.6 to 1.2 V, depending on the layer, so only the mean of many is a prediction. A state's shares are as the DFT code divides it among the atoms, and another division would give other shares.", "zero_of_the_shifts": "The blank only adds HfO₂ to HfO₂, which should shift nothing, yet its vacuum step lies 0.26 ± 0.05 V from that of the stack with no layer, for an unknown cause. So the zero of these shifts is unsure by about that much, and those from the blank were mostly more negative than the measured ones.", "threshold_shift_of_all_cells_V": {"mean": -0.983, "standard_error": 0.074, "cells": 128, "mean_from_the_stack_with_no_layer": -0.718}, "r2SCAN": {"vacuum_step_hafnia_less_silica_eV": -1.621, "slab_gap_eV": 3.559, "highest_filled_state_shares": {"O": 0.94, "Si": 0.04, "Hf": 0.0, "Mg": 0.02, "Ba": 0.01}, "lowest_empty_state_shares": {"O": 0.41, "Si": 0.0, "Hf": 0.58, "Mg": 0.0, "Ba": 0.0}, "threshold_shift_V": 0.096, "largest_force_left_eV_per_angstrom": 0.117, "dopants": {"Ba": {"effective_coordination_number": 5.07, "oxygen_bond_angstrom": 2.707, "share_of_its_oxygens_on_Si": 0.79, "share_of_its_oxygens_on_Hf": 0.21}, "Mg": {"effective_coordination_number": 4.24, "oxygen_bond_angstrom": 1.99, "share_of_its_oxygens_on_Si": 0.62, "share_of_its_oxygens_on_Hf": 0.44}}, "Si_O_Si_bridges": 41, "oxygens_on_one_Si": 14, "O_O_bonds": 0}, "structure_from_the_learned_potentials": {"cell_angstrom": [10.5, 10.5, 29.0], "elements": "O Si Si O O O Si O O O O Si O Si Si O Si Si O O O Si Si O O O O O O O O O Si O O O Si Si O O O Si O O O O Si O Si O Si O O O O Si O O Si Si O O Si Si O O Si O Si O O O Hf O O Hf O O Hf O O O Hf Hf Hf O O Hf O O Hf O O Hf O O O Hf O O O O O O Hf Hf O O O O O O O O O O O Hf Hf O O O O O O Hf Hf O O Hf O O Hf Hf Hf O O O O Hf O Hf Hf Hf O O Mg Ba Ba O O O O O Ba Mg Ba Mg O Mg", "tags": "1101111001111010111110111011011110010100000000110000011001111100100100001221221122211221221112221111111221112112122212211121221222112222211112211111111111111111", "positions_angstrom": [[9.982, 0.74, 10.5], [1.896, 8.24, 9.414], [0.545, 3.571, 8.869], [0.401, 2.577, 12.097], [0.208, 4.496, 10.107], [3.813, 4.635, 14.391], [6.082, 7.917, 11.318], [4.433, 6.752, 5.282], [5.133, 9.379, 5.778], [3.774, 10.051, 12.478], [4.817, 5.485, 9.523], [6.932, 4.879, 11.648], [3.513, 7.188, 16.273], [8.955, 9.348, 6.919], [2.869, 8.185, 15.134], [5.259, 4.156, 5.338], [9.652, 7.603, 10.732], [4.64, 8.814, 12.969], [9.769, 6.88, 12.118], [6.26, 8.973, 12.621], [5.536, 4.467, 12.417], [8.358, 6.497, 8.172], [3.37, 0.003, 10.971], [6.25, 4.747, 15.016], [1.329, 2.275, 9.447], [4.256, 7.725, 7.72], [9.026, 6.604, 9.612], [8.189, 4.403, 12.477], [6.817, 6.023, 8.096], [4.37, 8.71, 14.537], [4.514, 7.569, 11.896], [2.03, 9.435, 15.758], [5.891, 10.405, 9.477], [9.848, 2.943, 7.895], [9.446, 10.3, 8.133], [2.098, 0.872, 11.346], [4.066, 5.213, 5.716], [0.761, 1.668, 10.856], [5.896, 3.523, 7.748], [5.955, 1.586, 5.823], [10.474, 4.151, 5.605], [6.244, 3.152, 6.202], [1.408, 8.662, 7.956], [2.59, 8.597, 5.715], [10.284, 9.016, 5.993], [8.441, 7.936, 7.493], [5.259, 3.928, 14.001], [8.755, 8.967, 10.519], [6.064, 0.06, 6.436], [7.864, 3.404, 6.016], [1.165, 8.214, 6.423], [2.559, 4.74, 5.268], [1.379, 4.453, 7.772], [7.39, 0.482, 9.692], [4.728, 0.643, 10.347], [1.242, 4.994, 6.22], [0.971, 6.608, 6.251], [2.595, 6.744, 9.408], [9.084, 8.175, 15.834], [8.915, 10.373, 9.697], [5.954, 8.801, 9.955], [6.928, 4.232, 10.122], [9.262, 3.897, 6.68], [3.867, 6.323, 8.509], [2.964, 9.293, 9.986], [5.434, 0.229, 7.936], [4.122, 8.143, 6.121], [0.672, 8.118, 10.404], [6.134, 4.733, 8.81], [9.126, 5.378, 7.322], [7.634, 10.082, 6.279], [3.843, 5.244, 7.315], [3.723, 2.282, 18.496], [5.517, 7.654, 21.915], [5.515, 10.377, 21.721], [0.324, 2.312, 18.199], [9.016, 7.654, 21.913], [7.268, 5.168, 23.676], [0.286, 10.342, 16.289], [7.228, 3.763, 19.741], [9.019, 10.377, 21.722], [0.266, 2.727, 23.726], [9.016, 3.875, 23.303], [9.021, 4.825, 19.584], [7.114, 2.316, 18.158], [3.765, 5.168, 23.676], [9.014, 2.403, 21.913], [3.779, 7.376, 18.331], [3.765, 7.976, 23.728], [7.266, 2.726, 23.732], [9.143, 10.169, 19.626], [2.029, 0.841, 18.058], [0.205, 6.181, 20.143], [9.018, 9.124, 23.305], [0.267, 7.976, 23.728], [0.267, 10.419, 23.679], [9.038, 3.326, 18.041], [1.952, 4.92, 19.601], [5.36, 3.422, 17.998], [7.559, 8.13, 16.387], [3.871, 6.254, 20.04], [5.435, 6.068, 17.882], [7.557, 8.952, 19.408], [0.265, 5.169, 23.676], [2.017, 3.874, 23.303], [7.14, 7.362, 18.221], [2.109, 3.454, 17.957], [7.482, 2.059, 16.314], [7.266, 10.417, 23.678], [5.458, 8.61, 18.126], [5.384, 0.903, 18.016], [9.018, 5.128, 21.719], [3.795, 0.99, 20.081], [2.017, 10.377, 21.721], [5.517, 5.128, 21.72], [5.517, 2.403, 21.916], [7.317, 0.951, 19.865], [5.517, 3.875, 23.303], [7.266, 6.539, 22.203], [2.111, 7.475, 13.924], [9.486, 6.841, 15.09], [0.303, 3.744, 19.723], [2.017, 2.402, 21.913], [0.269, 1.106, 20.077], [3.766, 2.727, 23.729], [3.766, 1.288, 22.204], [5.503, 4.821, 19.614], [7.267, 7.976, 23.73], [2.015, 5.128, 21.72], [2.017, 9.124, 23.304], [7.095, 6.282, 20.044], [1.952, 6.444, 18.274], [0.265, 6.538, 22.202], [5.517, 9.124, 23.305], [0.265, 1.288, 22.203], [2.016, 7.654, 21.912], [3.766, 10.418, 23.68], [3.493, 8.995, 19.503], [9.586, 0.549, 17.892], [1.931, 10.203, 19.695], [10.122, 8.494, 17.089], [7.265, 1.288, 22.204], [3.766, 6.539, 22.202], [5.555, 10.097, 19.491], [8.891, 6.224, 18.136], [3.725, 3.718, 19.916], [4.748, 5.628, 15.908], [6.442, 0.318, 15.053], [1.998, 2.681, 14.155], [0.432, 1.842, 16.102], [5.158, 2.34, 14.112], [9.37, 9.639, 15.06], [0.329, 9.007, 19.565], [0.735, 4.835, 13.48], [2.8, 5.545, 12.017], [0.305, 6.704, 13.73], [8.736, 4.258, 15.179], [10.067, 4.396, 11.923], [6.875, 6.543, 11.358], [0.156, 7.283, 18.507]]}, "structure_after_r2SCAN": {"cell_angstrom": [10.5, 10.5, 29.0], "elements": "O Si Si O O O Si O O O O Si O Si Si O Si Si O O O Si Si O O O O O O O O O Si O O O Si Si O O O Si O O O O Si O Si O Si O O O O Si O O Si Si O O Si Si O O Si O Si O O O Hf O O Hf O O Hf O O O Hf Hf Hf O O Hf O O Hf O O Hf O O O Hf O O O O O O Hf Hf O O O O O O O O O O O Hf Hf O O O O O O Hf Hf O O Hf O O Hf Hf Hf O O O O Hf O Hf Hf Hf O O Mg Ba Ba O O O O O Ba Mg Ba Mg O Mg", "tags": "1101111001111010111110111011011110010100000000110000011001111100100100001221221122211221221112221111111221112112122212211121221222112222211112211111111111111111", "positions_angstrom": [[10.014, 0.672, 10.511], [1.887, 8.242, 9.414], [0.545, 3.571, 8.869], [0.34, 2.561, 12.07], [0.237, 4.49, 10.126], [3.67, 4.6, 14.335], [6.021, 7.871, 11.289], [4.433, 6.752, 5.282], [5.133, 9.379, 5.778], [3.733, 9.992, 12.483], [4.817, 5.49, 9.518], [6.861, 4.864, 11.646], [3.276, 7.136, 16.253], [8.955, 9.348, 6.919], [2.729, 8.154, 15.081], [5.259, 4.156, 5.338], [9.65, 7.569, 10.724], [4.558, 8.717, 12.948], [9.749, 6.811, 12.092], [6.184, 8.889, 12.616], [5.44, 4.488, 12.384], [8.358, 6.497, 8.172], [3.37, 0.007, 10.987], [6.092, 4.713, 15.001], [1.316, 2.262, 9.437], [4.256, 7.725, 7.72], [9.029, 6.572, 9.608], [8.098, 4.367, 12.497], [6.817, 6.023, 8.096], [4.277, 8.58, 14.513], [4.442, 7.509, 11.833], [1.919, 9.448, 15.659], [5.891, 10.386, 9.474], [9.848, 2.943, 7.895], [9.446, 10.3, 8.133], [2.14, 0.937, 11.367], [4.066, 5.213, 5.716], [0.762, 1.65, 10.848], [5.896, 3.523, 7.748], [5.955, 1.586, 5.823], [10.474, 4.151, 5.605], [6.244, 3.152, 6.202], [1.408, 8.662, 7.956], [2.59, 8.597, 5.715], [10.284, 9.016, 5.993], [8.441, 7.936, 7.493], [5.131, 3.913, 13.945], [8.757, 8.933, 10.506], [6.064, 0.06, 6.436], [7.864, 3.404, 6.016], [1.165, 8.214, 6.423], [2.559, 4.74, 5.268], [1.379, 4.453, 7.772], [7.396, 0.45, 9.708], [4.748, 0.618, 10.378], [1.242, 4.994, 6.22], [0.971, 6.608, 6.251], [2.594, 6.752, 9.401], [8.935, 8.144, 15.845], [8.922, 10.342, 9.695], [5.938, 8.776, 9.937], [6.904, 4.207, 10.126], [9.262, 3.897, 6.68], [3.867, 6.323, 8.509], [2.926, 9.323, 9.99], [5.434, 0.229, 7.936], [4.122, 8.143, 6.121], [0.668, 8.088, 10.409], [6.134, 4.733, 8.81], [9.126, 5.378, 7.322], [7.634, 10.082, 6.279], [3.843, 5.244, 7.315], [3.432, 2.176, 18.516], [5.227, 7.532, 21.914], [5.226, 10.255, 21.72], [0.021, 2.219, 18.214], [8.726, 7.531, 21.912], [6.978, 5.045, 23.675], [0.156, 10.302, 16.284], [6.937, 3.657, 19.727], [8.729, 10.255, 21.721], [-0.024, 2.605, 23.725], [8.727, 3.752, 23.302], [8.737, 4.733, 19.577], [6.805, 2.222, 18.142], [3.476, 5.046, 23.675], [8.725, 2.281, 21.912], [3.511, 7.264, 18.314], [3.476, 7.854, 23.727], [6.976, 2.604, 23.73], [8.864, 10.081, 19.617], [1.708, 0.7, 18.04], [-0.07, 6.07, 20.137], [8.728, 9.002, 23.304], [-0.023, 7.854, 23.727], [-0.022, 10.296, 23.678], [8.754, 3.241, 18.052], [1.672, 4.807, 19.6], [5.048, 3.33, 17.993], [7.429, 8.128, 16.46], [3.597, 6.146, 20.029], [5.184, 5.97, 17.856], [7.31, 8.843, 19.419], [-0.024, 5.046, 23.675], [1.727, 3.752, 23.302], [6.887, 7.276, 18.216], [1.822, 3.339, 17.984], [7.206, 2.004, 16.308], [6.976, 10.294, 23.678], [5.199, 8.501, 18.166], [5.097, 0.805, 18.029], [8.728, 5.005, 21.718], [3.49, 0.864, 20.08], [1.728, 10.254, 21.72], [5.227, 5.006, 21.719], [5.227, 2.281, 21.915], [7.031, 0.844, 19.86], [5.227, 3.752, 23.302], [6.976, 6.417, 22.202], [1.985, 7.446, 13.865], [9.284, 6.814, 15.062], [0.018, 3.64, 19.737], [1.727, 2.28, 21.912], [-0.013, 1.004, 20.081], [3.477, 2.605, 23.728], [3.476, 1.165, 22.203], [5.221, 4.72, 19.604], [6.977, 7.853, 23.729], [1.726, 5.005, 21.719], [1.727, 9.001, 23.303], [6.822, 6.175, 20.034], [1.694, 6.314, 18.258], [-0.024, 6.416, 22.201], [5.228, 9.002, 23.304], [-0.025, 1.166, 22.202], [1.726, 7.532, 21.911], [3.477, 10.296, 23.678], [3.177, 8.879, 19.459], [9.342, 0.443, 17.874], [1.628, 10.076, 19.698], [10.051, 8.414, 17.045], [6.976, 1.166, 22.204], [3.476, 6.417, 22.201], [5.276, 10.005, 19.491], [8.641, 6.133, 18.125], [3.446, 3.597, 19.942], [4.564, 5.596, 15.856], [6.386, 0.299, 14.846], [1.847, 2.662, 14.171], [0.188, 1.804, 16.099], [5.023, 2.323, 13.993], [9.205, 9.608, 15.07], [0.019, 8.891, 19.613], [0.594, 4.773, 13.541], [2.659, 5.492, 11.963], [0.178, 6.648, 13.764], [8.593, 4.204, 15.219], [9.974, 4.386, 11.919], [6.844, 6.519, 11.343], [-0.094, 7.185, 18.511]]}, "run_times": ["melt and quench of 2 cells with the learned potential PET-MAD, 64 runs (160 atoms): 2,010 to 4,848 s each on 4 vCPUs (AMD EPYC, Intel Xeon).", "r²SCAN relaxation, 128 runs (160 atoms): 110 to 1,041 s each on 16 vCPUs (AMD EPYC, Intel Xeon).", "HSE06 single point, 4 runs (160 atoms): 398 to 559 s each on 16 vCPUs (AMD EPYC)."]}